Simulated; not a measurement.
{"formula": "Ta2NbRu3", "space_group": "P4/mmm", "property": "Bader charges", "method": {"name": "r²SCAN, with Bader's analysis of the density", "program": "our DFT code", "known_error": "In our tests on over 100 crystals, our DFT code's and VASP's mean charges of an element differed by 0.01 e in the median, and by about 0.3 e at most, in perchlorates, where our DFT code's match a calculation with all the electrons."}, "notes": ["A Bader charge is not an oxidation state: in a salt it's usually smaller, and in an alloy it also counts how the atoms share the space.", "Our own script averages the atoms' charges, and gives any maximum of the density on a bond between two like atoms of a non-metal or metalloid to those atoms.", "Electrons between the atoms, as in an electride, count as an atom's unless the density has a maximum there.", "The values leave out spin–orbit coupling."], "structure": {"cell": {"a": 3.063, "c": 10.171}, "sites": [["Ta", "2g", 0, 0, 0.3349], ["Nb", "1a", 0, 0, 0], ["Ru", "1d", 0.5, 0.5, 0.5], ["Ru", "2h", 0.5, 0.5, 0.1885]], "relaxed_in": "r²SCAN", "starting_structure": "a calculated one from the Alexandria database"}, "values": {"mean_charges_e": {"Ta": 1.28, "Nb": 1.0, "Ru": -1.19}, "mean_basin_volumes_Å3": {"Ta": 12.8, "Nb": 15.1, "Ru": 18.3}}, "ground_state": {"method": "r²SCAN", "program": "our DFT code", "energy_above_hull_meV_per_atom": 46, "magnetic_order": "none"}, "run_times": {"this_property": ["Our DFT code, r²SCAN single point with Bader charges (6 atoms, 972 k-points): 29 s on 4 vCPUs (Intel Xeon)."]}}